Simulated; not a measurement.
{"formula": "AgVO3", "space_group": "C2/c", "property": "large polarons", "method": {"name": "r²SCAN, by Fröhlich's model and Feynman's solution of it, from the band masses, the Born charges and the vibrations at Γ", "program": "dft", "known_error": "In our tests on six simple semiconductors and halides, the electrons' coupling lay within 20% of the value that follows from measurements in five (listed by Devreese, arXiv:cond-mat/0004497) and was half of it in CuCl (whose measured phonon we took from memory), and holes, edges of d or f bands and compounds of Pb, Bi or Po weren't tested."}, "notes": ["Masses are in electron masses, at the polar phonons' energy from each band edge, and α is the Fröhlich coupling. The model leaves out short-range forces, which can trap a carrier whatever its α.", "Here k is in the reciprocal vectors of the cell that is given.", "The remaining notes are on the crystal's structure and ground state.", "r²SCAN puts Cu's and Ag's filled d levels too high, so such a compound's gap is typically 0.8 to 1.5 eV too narrow, and can close."], "caution": "Some of these results are doubtful; see the notes after them.", "structure": {"cell": {"a": 10.722, "b": 9.977, "c": 5.771, "beta": 110.77}, "sites": [["Ag", "4e", 0, 0.0881, 0.25], ["Ag", "4e", 0, 0.759, 0.25], ["V", "8f", 0.1849, 0.4167, 0.2339], ["O", "8f", 0.1305, 0.2628, 0.1414], ["O", "8f", 0.1492, 0.0815, 0.6573], ["O", "8f", 0.1313, 0.4674, 0.48]], "relaxed_in": "r²SCAN", "starting_structure": "a measured one from the Crystallography Open Database"}, "values": {"electron_frohlich_coupling": 2.94, "electron_polaron_binding_meV": 135, "electron_polaron_mass_m_e": 4.3, "hole_frohlich_coupling": 2.71, "hole_polaron_binding_meV": 124, "hole_polaron_mass_m_e": 3.3, "mean_longitudinal_polar_phonon_meV": 45}, "ground_state": {"method": "r²SCAN", "program": "dft", "energy_above_hull_meV_per_atom": 5, "magnetic_order": "none"}, "notes_on_the_results": {"notes": ["ε∞ is 4.96 and ε₀ is 9.20, and 1/ε∞ − 1/ε₀, as a mean over directions, is 0.0935. The longitudinal polar modes that screen most lie between 11 and 116 meV. One mean stands for them only roughly.", "Electrons, at a point near k = (1.13, 0, −0.32): the conductivity mass is 2.3, and α uses ⟨√m⟩² = 2.4. Summed over the polar modes, α is 2.94, and with a mean phonon of 44 meV the length √(ħ/2mω) is 6.0 Å. The polaron is bound by 135 meV, and its mass is 4.3. By direction and band, the masses run from about 1.4 to 4.4 or more, so one mass stands for them only roughly. So heavy a carrier, with so short a length, may really be a small polaron, which this model doesn't describe.", "Holes, at Γ: the conductivity mass is 1.8, and α uses ⟨√m⟩² = 2.0. Summed over the polar modes, α is 2.71, and with a mean phonon of 44 meV the length √(ħ/2mω) is 6.5 Å. The polaron is bound by 124 meV, and its mass is 3.3. By direction and band, the masses run from about 0.98 to 3.4 or more, so one mass stands for them only roughly.", "The remaining notes are on the crystal's structure and ground state.", "The crystal's relaxation moved far from the starting structure.", "The crystal lies 5 meV per atom above another structure of this formula, one from the Materials Project in space group Cm."]}, "run_times": {"this_property": ["r²SCAN DFPT Γ-point phonons, permittivity and Born charges with their ground state (20 atoms, 60 k-points, further k-points of its own for the field's response): 72 s on 16 vCPUs (AMD EPYC).", "r²SCAN single point with band energies, 2 runs (20 atoms, 36 k-points): 13 s (bands at 105 k-points) and 21 s (bands at 197 k-points) on 16 vCPUs (AMD EPYC).", "r²SCAN single point with band energies (20 atoms, 36 k-points, bands at 1 k-point): 17 s on 4 vCPUs (AMD EPYC).", "Together these used 29 vCPU-minutes."]}}